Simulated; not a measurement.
{"formula": "BaInTe2", "space_group": "P2_1/c", "property": "Bader charges", "method": {"name": "r²SCAN+rVV10, with Bader's analysis of the density", "program": "our DFT code", "known_error": "In our tests on over 100 crystals, our DFT code's and VASP's mean charges of an element differed by 0.01 e in the median, and by about 0.3 e at most, in perchlorates, where our DFT code's match a calculation with all the electrons."}, "notes": ["A Bader charge is not an oxidation state: in a salt it's usually smaller, and in an alloy it also counts how the atoms share the space.", "Our own script averages the atoms' charges, and gives any maximum of the density on a bond between two like atoms of a non-metal or metalloid to those atoms.", "Electrons between the atoms, as in an electride, count as an atom's unless the density has a maximum there.", "The values leave out spin–orbit coupling."], "caution": "The crystal's structure or ground state is in some doubt; see the notes after the results.", "structure": {"cell": {"a": 8.396, "b": 9.925, "c": 8.314, "beta": 111.42}, "sites": [["Ba", "4e", 0.2426, 0.1194, 0.5031], ["In", "4e", 0.3016, 0.6768, 0.6114], ["Te", "4e", 0.0614, 0.6853, 0.8072], ["Te", "4e", 0.4622, 0.1005, 0.2174]], "relaxed_in": "r²SCAN+rVV10", "starting_structure": "a calculated one from the Alexandria database"}, "values": {"mean_charges_e": {"Ba": 1.42, "In": 0.61, "Te": -1.01}, "mean_basin_volumes_Å3": {"Ba": 29.9, "In": 28.6, "Te": 51.3}}, "ground_state": {"method": "r²SCAN+rVV10", "program": "our DFT code", "energy_above_hull_meV_per_atom": 134, "magnetic_order": "none"}, "notes_on_the_results": {"notes": ["The remaining notes are on the crystal's structure and ground state.", "The ground state's bands, in r²SCAN+rVV10, touch or overlap only slightly, and that functional can close a real gap."]}, "run_times": {"this_property": ["Our DFT code, r²SCAN+rVV10 single point with Bader charges (16 atoms, 144 k-points): 35 s on 16 vCPUs (AMD EPYC)."]}}